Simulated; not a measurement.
{"formula": "GaAlN2", "space_group": "P3m1", "property": "Seebeck coefficient against doping and temperature", "of": {"carriers": "holes"}, "method": {"name": "Boltzmann equation at a constant relaxation time, on r²SCAN's bands with spin–orbit coupling", "program": "The DFT code and BoltzTraP2 26.3.1"}, "notes": ["BoltzTraP2 interpolated the bands from 176 k-points that symmetry leaves distinct, and misses further points near the edges by about 1 meV.", "Each mass is that of one parabolic band with as many holes and the same conductivity or Seebeck coefficient.", "The values without an axis are for grains of all orientations side by side.", "While one sign of carrier conducts, the coefficient depends on how the relaxation time changes with energy, and not on its length. The second set of values has scattering in proportion to the density of states, which in doped crystals missed measurements by more, nearly always falling short, and sometimes had the wrong sign.", "Doping only moves the Fermi level in the static crystal's bands, which is crude at 10²¹ per cm³. Phonon drag and polarons are left out, and whether the crystal can be so doped or so heated isn't calculated.", "The remaining notes are on the crystal's structure and ground state.", "The gap in r²SCAN is typically 20 to 30% too narrow, by our tests."], "caution": "Some of these results are doubtful; see the notes after them.", "structure": {"cell": {"a": 3.143, "c": 5.093}, "sites": [["Ga", "1a", 0, 0, 0], ["Al", "1b", "1/3", "2/3", 0.498], ["N", "1a", 0, 0, 0.3851], ["N", "1b", "1/3", "2/3", 0.8698]], "relaxed_in": "r²SCAN", "starting_structure": "a calculated one from the Materials Project"}, "values": {"net_doping_per_cm3": [1e+18, 1e+19, 1e+20, 1e+21], "seebeck_coefficient_microvolt_per_K": {"300 K": [624, 426, 235, 92], "600 K": [728, 530, 334, 160], "900 K": [787, 589, 392, 204]}, "seebeck_coefficient_with_scattering_by_density_of_states_microvolt_per_K": {"300 K": [564, 367, 182, 52], "600 K": [664, 467, 273, 112], "900 K": [728, 530, 334, 158]}, "seebeck_coefficient_by_axis_microvolt_per_K": {"a": {"300 K": [623, 425, 233, 89], "600 K": [725, 527, 331, 157], "900 K": [784, 586, 388, 202]}, "c": {"300 K": [631, 433, 243, 104], "600 K": [742, 544, 349, 171], "900 K": [801, 603, 405, 216]}}, "conductivity_over_relaxation_time_1e18_per_ohm_m_s": {"300 K": [0.017, 0.17, 1.7, 16], "600 K": [0.016, 0.16, 1.6, 16], "900 K": [0.016, 0.16, 1.6, 16]}, "conductivity_over_relaxation_time_by_axis_1e18_per_ohm_m_s": {"a": {"300 K": [0.021, 0.21, 2.1, 20], "600 K": [0.02, 0.2, 2.0, 20], "900 K": [0.02, 0.2, 2.0, 19]}, "c": {"300 K": [0.0082, 0.082, 0.82, 8.8], "600 K": [0.0087, 0.087, 0.87, 9.3], "900 K": [0.0092, 0.092, 0.92, 9.5]}}, "fermi_level_below_the_valence_band_top_eV": {"300 K": [-0.12, -0.06, 0.01, 0.12], "600 K": [-0.3, -0.18, -0.06, 0.1], "900 K": [-0.5, -0.32, -0.14, 0.07]}, "conductivity_mass_in_electron_masses": {"300 K": [1.7, 1.7, 1.7, 1.8], "600 K": [1.7, 1.7, 1.7, 1.7], "900 K": [1.7, 1.7, 1.7, 1.7]}, "seebeck_mass_in_electron_masses": {"300 K": [2.8, 2.8, 2.8, 3.2], "600 K": [3.1, 3.1, 3.1, 3.3], "900 K": [3.2, 3.2, 3.3, 3.3]}, "highest_power_factor_over_relaxation_time_1e10_W_per_m_K2_s": {"300 K": 13, "600 K": 41, "900 K": 67}, "doping_at_that_power_factor_per_cm3": {"300 K": 1e+21, "600 K": 1e+21, "900 K": 1e+21}, "seebeck_coefficient_at_that_power_factor_microvolt_per_K": {"300 K": 92, "600 K": 160, "900 K": 204}, "with_a_coefficient_of_at_least_100_microvolt_per_K": {"highest_power_factor_over_relaxation_time_1e10_W_per_m_K2_s": {"300 K": 13}, "doping_at_that_power_factor_per_cm3": {"300 K": 8e+20}, "seebeck_coefficient_at_that_power_factor_microvolt_per_K": {"300 K": 101}}, "gap_of_these_bands_eV": 3.39}, "ground_state": {"method": "r²SCAN", "program": "dft", "energy_above_hull_meV_per_atom": 8, "magnetic_order": "none"}, "notes_on_the_results": {"notes": ["The bands have a gap of 3.39 eV, against a gap of 3.39 eV without spin–orbit coupling.", "Within 0.3 eV of their top, the valence bands have maxima at Γ (one valley, shared by 2 bands) and at Γ (one valley, 0.13 eV lower).", "The highest power factor is sought among the dopings of 10¹⁷ to 10²¹ per cm³ that give the coefficient the carriers' own sign, and leave the Fermi level within 0.5 eV of the gap. At 300, 600 and 900 K it is still rising at one of those limits. At 300 K its coefficient is under 100 μV/K in size, so the carriers' own conduction of heat would leave a poor thermoelectric."], "on_the_method": {"known_error": "In our only tests with gaps over 1 eV in r²SCAN, on three oxides and TiCoSb, whose gaps reach 2.2 eV, it fell short of all 14 measured coefficients, typically by a third."}}, "run_times": {"this_property": ["r²SCAN+SOC single point with band energies, 3 runs (4 atoms, 243 k-points): from 8 s (bands at 63 k-points) to 9 s (bands at 101 k-points) on 4 vCPUs (AMD EPYC), summing to 25 s.", "BoltzTraP2, band interpolation and Boltzmann transport (4 atoms, 12 bands, 176 irreducible k-points): 19 s on 4 vCPUs (AMD EPYC).", "BoltzTraP2, band interpolation and search for valleys (4 atoms, 12 bands, 176 irreducible k-points): 9 s on 4 vCPUs (AMD EPYC).", "Together these used 3.5 vCPU-minutes."]}}